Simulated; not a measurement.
{"formula": "GaAl3N4", "space_group": "P-43m", "property": "surface energy and band edges", "of": {"face": "(1 1 1)", "terminations": ["4 N, with GaAl3 at 0.64 Å beneath it as cut", "GaAl3, with 4 N at 0.64 Å beneath it as cut"]}, "method": {"name": "r²SCAN on a slab", "program": "dft"}, "notes": ["The cut breaks 8.9 Al–N (1.89 Å) and 3.0 Ga–N (1.95 Å) bonds per nm², for the two new faces together.", "The slab's two sides differ, so its energy and stress are their means, and any pair of numbers is in the order of the terminations.", "The slab is bare and stoichiometric. A learned potential (PET-OMat) chose its cut.", "The remaining notes are on the crystal's structure and ground state.", "The gap in r²SCAN is typically 20 to 30% too narrow, by our tests."], "caution": "Some of these results are doubtful; see the notes after them.", "structure": {"cell": {"a": 4.401}, "sites": [["Ga", "1a", 0, 0, 0], ["Al", "3c", 0, 0.5, 0.5], ["N", "4e", 0.2555, 0.2555, 0.2555]], "relaxed_in": "r²SCAN", "starting_structure": "a calculated one from the Open Quantum Materials Database", "slab": {"atoms": 56, "thickness_A": 17.8, "surface_cell": {"a": 6.22, "b": 6.22, "gamma": 60.0}}}, "values": {"mean_surface_energy_J_per_m2": null, "ionisation_energy_eV": null, "electron_affinity_eV": null}, "ground_state": {"method": "r²SCAN", "program": "dft", "energy_above_hull_meV_per_atom": 20, "magnetic_order": "none"}, "notes_on_the_results": {"notes": ["As cut, the slab has an electric field inside, from a polar cut or from charge that passes between its sides, and it wasn't relaxed. Another termination of this face needn't have one. Such a field tilts a slab's levels, and makes its energy depend on its thickness. So its figures are unreliable, and none is given as a value.", "The remaining notes are on the crystal's structure and ground state.", "Another structure of this formula, one from Alexandria in space group Pmn2_1, lies 18 meV per atom below the crystal."], "on_the_method": {"known_error": "None applies, since it gives no value."}}, "run_times": {"this_property": ["The learned potential PET-OMat, first guess at the structure, which DFT may not use (8 atoms): 12 s on 4 vCPUs (AMD EPYC).", "The learned potential PET-OMat, screening and relaxations of candidate slabs, 4 runs (at most 128 atoms): from 37 s (1 face) to 3.0 min (9 faces) on 16 vCPUs (Intel Xeon), summing to 7.7 min.", "r²SCAN single point, 15 runs (cell with vacuum): from 13 s (48 atoms, 6 k-points) to 3.3 min (88 atoms, 81 k-points) on 16 vCPUs (AMD EPYC), summing to 17 min.", "r²SCAN single point, 9 runs: from 5 s (8 atoms, 160 k-points) to 71 s (8 atoms, 3,645 k-points) on 4 vCPUs (AMD EPYC), summing to 4.0 min.", "r²SCAN relaxation in a fixed cell, 4 runs (cell with vacuum): from 13 s (32 atoms, 12 k-points, 5 steps) to 29 s (48 atoms, 8 k-points, 5 steps) on 16 vCPUs (AMD EPYC), summing to 91 s.", "r²SCAN single point with band energies, 2 runs (bands at 26 k-points, cell with vacuum): 41 s (48 atoms, 20 k-points) and 64 s (72 atoms, 15 k-points) on 16 vCPUs (AMD EPYC).", "r²SCAN single point with band energies, 2 runs (8 atoms, bands at 1 k-point): 4 s (54 k-points) and 5 s (5×5×5 k-mesh) on 4 vCPUs (AMD EPYC).", "HSE06 single point with band energies (8 atoms, 54 k-points, bands at 1 k-point): 7 s on 16 vCPUs (AMD EPYC).", "HSE06 single point, 2 runs (6 k-points, cell with vacuum): 82 s (32 atoms) and 6.8 min (48 atoms) on 16 vCPUs (AMD EPYC).", "Together these used 9.9 vCPU-hours.", "These runs were for 6 cuts of its faces together."]}}